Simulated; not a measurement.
{"formula": "CaFeSi2O6", "space_group": "C2/c", "property": "the elastic constants, and the bulk, shear and Young's moduli, in a hybrid", "method": {"name": "small strains in a hybrid, starting from the crystal as relaxed in B3LYP", "program": "dft", "run_in": "B3LYP", "as_run": ["The DFT code strained the relaxed crystal in B3LYP. Its stresses aren't corrected for its coarse k-mesh, since r²SCAN may not hold this insulator's state."], "by_quantity": ["bulk modulus: B3LYP, Hill's mean"], "in_general": "The crystal is strained slightly along each independent direction, in the hybrid that relaxed it and its own magnetic order. Each cell's atoms are relaxed on a coarse k-mesh, and r²SCAN's change of stress on a fine one corrects for that, except in a magnetic or correlated insulator, or where a strain nearly closes r²SCAN's gap. The moduli are Hill's means at 0 K. The DFT code relaxes the crystal and each strained cell's atoms, and gives the stresses. Our own scripts combine them and fit the constants."}, "caution": "Some of these results are doubtful; see the notes after them.", "values": {"bulk_modulus_in_GPa": 97, "shear_modulus_in_GPa": 37, "Young's_modulus_in_GPa": 98}, "structure": {"cell": {"a": 9.957, "b": 9.132, "c": 5.326, "beta": 105.57}, "sites": [["Ca", "4e", 0, 0.2047, 0.25], ["Fe", "4e", 0, 0.5936, 0.25], ["Si", "8f", 0.2117, 0.0912, 0.7617], ["O", "8f", 0.1207, 0.4094, 0.1545], ["O", "8f", 0.1348, 0.2435, 0.6779], ["O", "8f", 0.1517, 0.0139, -0.0056]], "relaxed_in": "B3LYP", "starting_structure": "a measured one from the Crystallography Open Database"}, "notes_on_the_results": {"notes": ["The DFT code strained the relaxed crystal in B3LYP. Its stresses aren't corrected for its coarse k-mesh, since r²SCAN may not hold this insulator's state.", "Elastic constants in GPa (atoms relaxed under strains of about 1%, x along a and y in the plane of a and b): C₁₁ = 181, C₁₂ = 69.7, C₁₃ = 55.9, C₂₂ = 160, C₂₃ = 60.8, C₃₃ = 252, C₄₄ = 66.0, C₅₅ = 36.0, C₆₆ = 8.3, C₁₅ = 27.7, C₂₅ = 21.6, C₃₅ = 29.9, C₄₆ = 0.4.", "A polycrystal, by Hill's mean: bulk modulus 96.9 GPa, shear modulus 37.0 GPa, Young's modulus 98.4 GPa, Poisson's ratio 0.33. The crystal is so anisotropic that the mean is only a rough guide, since Reuss's and Voigt's bounds put the shear modulus between 24.7 and 49.2 GPa."]}, "run_times": {"this_calculation": ["B3LYP relaxation in a fixed cell for the elastic constants, 9 runs (40 atoms, 20 k-points, spin-polarised): from 85 s (3 steps) to 3.2 min (7 steps) on 32 vCPUs, summing to 20 min."]}}